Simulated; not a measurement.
{"formula": "BaPt2Cu3", "space_group": "P6/mmm", "property": "optical response and colour of a metal", "method": {"name": "r²SCAN", "program": "dft", "known_error": "In our tests on 21 metals, its reflectance near 633 nm missed the measured one by 4 percentage points in the median, but by 19 to 28 in copper, TiN and AuAl₂, and in an earlier test by 38 in VN."}, "notes": ["The spectrum is that of independent particles, without local fields or spin–orbit coupling. The free electrons' damping isn't calculated, but taken as 0.1 eV. The transitions between bands are smeared by 0.1 eV, and their lifetimes, which would smooth peaks and dips, are left out.", "A reflectance is a flat surface's at normal incidence, and the colour is that of its mirror reflection in daylight. They and ε are means over polarisations. The film is free-standing and has that mean ε, and the sunlight is AM1.5G. The sphere is far smaller than the wavelength, and a value for a range is a mean over photon energy.", "r²SCAN puts the filled d bands of Cu too high, so any transitions from them begin too low, in a true metal by some tenths of an eV.", "The lowest plasmon is taken as the first energy at which ε₁ rises through zero with an ε₂ under 2, or under 5 if that zero is sharp. The strongest peak of energy loss can lie far higher."], "structure": {"cell": {"a": 5.516, "c": 4.068}, "sites": [["Ba", "1a", 0, 0, 0], ["Pt", "2c", "1/3", "2/3", 0], ["Cu", "3g", 0.5, 0, 0.5]], "relaxed_in": "r²SCAN", "starting_structure": "a guess, made by putting other elements into a known structure and scaling its cell"}, "values": {"unscreened_plasma_energy_of_free_electrons_eV": 4.68, "least_unscreened_plasma_energy_over_polarisations_eV": 4.16, "polarisation_of_plasmon_and_onset": "along c", "lowest_plasmon_eV": 6.63, "interband_onset_eV": null, "reflectance_percent": {"450 nm": 48, "550 nm": 54, "633 nm": 54, "650 nm": 55}, "permittivity_at_633_nm": {"ε1": -1.1, "ε2": 16}, "interband_ε2": {"0.5 eV": 15, "0.75 eV": 24, "1 eV": 46, "1.25 eV": 25, "1.5 eV": 17, "2 eV": 16, "3 eV": 11, "5 eV": 4.7}, "plasmonic_quality_−ε1/ε2_at_633_nm": 0.07, "colour_CIELAB": {"L*": 78, "a*": -1, "b*": 5, "C*": 5}, "sunlight_absorbed_by_an_opaque_piece_percent": 43, "daylight_through_a_10_nm_film_percent": 29, "width_of_hyperbolic_range_eV": 0.0, "absorption_of_a_small_sphere_in_water_um2_per_um3": {"400 to 700 nm": 19, "700 to 1350 nm": 5.9}, "mean_interband_ε2_from_800_to_2500_nm": 27}, "ground_state": {"method": "r²SCAN", "program": "dft", "energy_above_hull_meV_per_atom": 130, "magnetic_order": "none"}, "notes_on_the_results": {"notes": ["The free electrons' plasma energy is 4.68 eV (4.2 across c and 5.6 along c). The plasmon is given for light polarised along c, where the crystal conducts best. That polarisation's ε₁ first rises through zero at 0.70 eV, but with an ε₂ of 17 that is too damped to count as a plasmon. The lowest zero that is sharp, or has little loss, is the plasmon at 6.63 eV. By axis, the lowest plasmons are: none under 8 eV (a zero at 0.74 eV is too damped) across c and 6.63 eV (a zero at 0.70 eV is too damped) along c.", "Up to 8 eV, the mean ε₂ of the transitions between bands has a local peak of 48 at 1.0 eV. For light polarised along c, the ε₂ of the transitions between bands is already over 1 at 0.3 eV, the lowest energy that is looked at, so no onset is given. A clear window, in which it stays under 1 just above the plasmon, is looked for only where the plasmon lies under 5 eV.", "At 633 nm, by axis, ε is 2.7 + 18i across c and −8.6 + 13i along c. Depending on the polarisation, it reflects 50% across c and 63% along c, a contrast of 13 points.", "The absorption of a small sphere of it in water has no strong, clear peak between 0.5 and 5 eV, but rises to 91 μm² per μm³ by 5 eV. The sphere's plasmon needs ε₁ near −3.5 and a small ε₂.", "From 6.63 eV to 7.88 eV, ε₁ is negative for one polarisation and positive for another, and that is the widest of several such stretches. But to count as hyperbolic it has to be larger in size than ε₂ in both, and no such range is 0.05 eV wide. Within that stretch it comes nearest at 7.28 eV, where ε is −0.89 + 3.8i across c and 1.1 + 2.2i along c."]}, "run_times": {"this_property": ["r²SCAN single point with independent-particle optics (6 atoms, 704 k-points, 99 bands, k·p interpolation between the k-points): 68 s on 4 vCPUs (AMD EPYC)."]}}